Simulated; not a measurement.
{"formula": "MnF5", "space_group": "P2_1", "property": "effective masses", "method": {"name": "r²SCAN+U+rVV10 without spin–orbit coupling or phonons, as the bare bands' conductivity masses, averaged over each edge's carriers at 300 K", "program": "The DFT code and BoltzTraP2 26.3.1"}, "notes": ["A carrier's mass is the harmonic mean over directions.", "The distance to the next band is the least at one k-point, among the states within 0.1 eV of the edge.", "A density-of-states mass is that of one band with both spins which would hold as many carriers.", "The moments are held in their order, which a real crystal may have lost at 300 K. Another order, even of nearly the same energy, can halve or double a heavy mass.", "Values are capped at 50 mₑ. A heavier mass is only rough, and the interpolation's noise can make it far too light.", "These masses can depend strongly on the U, and with the same U two codes differed by a quarter in one of our tests. Real carriers in such a crystal may hop as small polarons, which are left out.", "The remaining notes are on the crystal's structure and ground state.", "In our tests on five chlorides and bromides, the gap in r²SCAN with a U was up to 1.5 eV too narrow. We have tested no fluoride, whose gap may be several eV too narrow.", "r²SCAN+U+rVV10 can choose the wrong magnetic order, or give one to a crystal that really has none."], "caution": "Some of these results are doubtful; see the notes after them.", "structure": {"cell": {"a": 5.141, "b": 8.569, "c": 6.695, "beta": 95.6}, "sites": [["Mn", "2a", 0.1606, 0, 0.0555], ["Mn", "2a", 0.2911, 0.4076, 0.5866], ["F", "2a", 0.1512, 0.136, 0.2424], ["F", "2a", 0.1972, 0.8299, 0.9259], ["F", "2a", 0.0488, 0.5876, 0.1197], ["F", "2a", 0.1304, 0.4017, 0.8381], ["F", "2a", -0.011, 0.42, 0.4569], ["F", "2a", 0.43, 0.084, 0.9693], ["F", "2a", 0.377, 0.8863, 0.2601], ["F", "2a", 0.5586, 0.9089, 0.6278], ["F", "2a", 0.2839, 0.2092, 0.615], ["F", "2a", 0.3244, 0.6029, 0.6373]], "relaxed_in": "r²SCAN+U+rVV10 (U = 1.7 eV on Mn)", "starting_structure": "a guess, made by putting other elements into another crystal's structure, and relaxing or resizing it with learned potentials"}, "values": {"electron_mass_mₑ": 7.0, "electron_masses_by_direction_mₑ": {"along b": 3.8, "along a": 6.4, "normal to the ab plane": "over 50"}, "electron_density_of_states_mass_mₑ": 4.4, "effective_density_of_conduction_states_at_300_K_per_cm3": 2.3e+20, "conduction_bottom_at": "Γ", "distance_to_the_next_conduction_band_of_its_spin_eV": 0.04, "distance_to_the_conduction_bottom_of_the_other_spin_eV": 2.19, "hole_mass_mₑ": 10, "hole_masses_by_direction_mₑ": {"at 7° from a": 5.6, "along b": 12, "at 7° from the normal to the ab plane": 39}, "hole_density_of_states_mass_mₑ": 7.0, "effective_density_of_valence_states_at_300_K_per_cm3": 4.6e+20, "valence_top_at": "Γ", "distance_to_the_next_valence_band_of_its_spin_eV": 0.0, "distance_to_the_valence_top_of_the_other_spin_eV": 0.55}, "ground_state": {"method": "r²SCAN+U+rVV10", "program": "dft", "energy_above_hull_meV_per_atom": 62, "magnetic_order": "ferromagnetic"}, "notes_on_the_results": {"notes": ["Electrons, whose edge lies at Γ: 3.79 mₑ along b, 6.38 along a and 91 normal to the ab plane, with a harmonic mean of 6.96. Their density-of-states mass, that of one band with both spins which would hold as many carriers as all their valleys do, is 4.41 mₑ. At the edge's own wavevector, the next band of its spin lies 0.12 eV higher. Among the states within 0.1 eV of the edge, that vertical distance falls to about 0.04 eV. The other spin's edge lies about 2.19 eV higher.", "The gap of these bands, 0.46 eV, is well under HSE06's, 2.19, but HSE06 can overstate the gaps of such compounds, so either may be the nearer.", "The real crystal may be a metal, without these band edges.", "The remaining notes are on the crystal's structure and ground state.", "The crystal's relaxation moved far from the starting structure."], "on_the_method": {"known_error": "We have no test on magnets or on bands as narrow as its electrons' and holes', whose masses depend strongly on the functional and the U, and whose real carriers often hop as small polarons."}}, "run_times": {"this_property": ["r²SCAN+U+rVV10 single point with band energies, 6 runs (24 atoms, 144 k-points, spin-polarised): from 52 s (bands at 1 k-point) to 2.2 min (bands at 320 k-points) on 16 vCPUs (AMD EPYC), summing to 8.8 min.", "BoltzTraP2, band interpolation and Boltzmann transport (24 atoms, 12 bands, 336 irreducible k-points): 7 s on 4 vCPUs (AMD EPYC).", "Together these used 2.4 vCPU-hours."]}}